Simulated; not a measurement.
{"formula": "YCu", "space_group": "Pm-3m", "property": "Bader charges", "method": {"name": "r²SCAN, with Bader's analysis of the density", "program": "our DFT code", "known_error": "In our tests on over 100 crystals, our DFT code's and VASP's mean charges of an element differed by 0.01 e in the median, and by about 0.3 e at most, in perchlorates, where our DFT code's match a calculation with all the electrons."}, "notes": ["A Bader charge is not an oxidation state: in a salt it's usually smaller, and in an alloy it also counts how the atoms share the space.", "Our own script averages the atoms' charges, and gives any maximum of the density on a bond between two like atoms of a non-metal or metalloid to those atoms.", "Electrons between the atoms, as in an electride, count as an atom's unless the density has a maximum there.", "The remaining notes are on the crystal's structure and ground state.", "A real form can lie above another if it is made at high pressure or temperature. DFT can also misrank two forms, as r²SCAN puts rutile above anatase, and hcp Co above bcc."], "caution": "The crystal's structure or ground state is in some doubt; see the notes after the results.", "structure": {"cell": {"a": 3.463}, "sites": [["Y", "1a", 0, 0, 0], ["Cu", "1b", 0.5, 0.5, 0.5]], "relaxed_in": "r²SCAN", "starting_structure": "a calculated one from the Materials Project"}, "values": {"mean_charges_e": {"Y": 1.51, "Cu": -1.51}, "mean_basin_volumes_Å3": {"Y": 16.7, "Cu": 24.8}}, "ground_state": {"method": "r²SCAN", "program": "our DFT code", "energy_above_hull_meV_per_atom": 21, "magnetic_order": "none"}, "notes_on_the_results": {"notes": ["The remaining notes are on the crystal's structure and ground state.", "The crystal lies 21 meV per atom above another structure of this formula, one from the Materials Project in space group Pnma."]}, "run_times": {"this_property": ["Our DFT code, r²SCAN single point with Bader charges (2 atoms, 5,324 k-points): 5 s on 4 vCPUs (AMD EPYC)."]}}